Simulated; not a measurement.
{"material": "amorphous SiO₂/largely crystalline HfO₂ with an oxide layer of 50% Na and 50% Zr", "family": "dipole layers between amorphous silica and largely crystalline hafnia", "design": {"dopant": "Zr", "codopant": "Na", "share": 50}, "added_cations_1e14_per_cm2": {"Na": 3.63, "Zr": 3.63}, "method": "Learned potentials made this structure. NEP89 quenched the two films, and PET-MAD relaxed them, and then, with every mass set to 25 u, melted the middle of the stack at 5000 K, held it at 3200 K for 4.5 ps, cooled it to 1400 K in 9 ps and then to 100 K, and relaxed it. r²SCAN at 500 eV (PAW, Γ point, dipole correction) then relaxed it for up to 12 steps, towards 0.12 eV/Å. Atoms tagged 0 stayed where the potentials put them, and those tagged 2 moved as one body. The undoped stacks' and crystalline oxides' values were calculated beforehand in the DFT code, with the same PAW files. A threshold shift is the vacuum step of a blank, which is the same stack with a layer of HfO₂, less this stack's.", "check_against_measurements": "This method missed its check: for six elements, differences between mean shifts were 0.32 V off, where 0.25 was allowed and predicting no change gives 0.44. That supports a large change's direction, and not its size. The other quantities are unchecked. No measured shift was compared for Na. No measured shift was compared for Zr.", "limits": "There is no silicon channel, gate metal or fixed charge, and the layer was put at the interface by hand. The potentials have no explicit long-range electrostatics. PET-MAD's energies favour large dipoles more than r²SCAN's do, so it probably exaggerates differences between layers. The slab's free faces can set its gap. The melt's height is fixed by an assumed volume for each oxide, which the added thickness mostly repeats.", "note": "This is one small glass. Its step scatters from glass to glass by 0.6 to 1.2 V, depending on the layer, so only the mean of many is a prediction. A state's shares are as the DFT code divides it among the atoms, and another division would give other shares.", "zero_of_the_shifts": "The blank only adds HfO₂ to HfO₂, which should shift nothing, yet its vacuum step lies 0.26 ± 0.05 V from that of the stack with no layer, for an unknown cause. So the zero of these shifts is unsure by about that much, and those from the blank were mostly more negative than the measured ones.", "threshold_shift_of_all_cells_V": {"mean": -0.966, "standard_error": 0.083, "cells": 127, "mean_from_the_stack_with_no_layer": -0.701}, "r2SCAN": {"vacuum_step_hafnia_less_silica_eV": -0.054, "slab_gap_eV": 3.832, "highest_filled_state_shares": {"O": 0.92, "Si": 0.0, "Hf": 0.05, "Na": 0.03, "Zr": 0.0}, "lowest_empty_state_shares": {"O": 0.69, "Si": 0.26, "Hf": 0.0, "Na": 0.05, "Zr": 0.0}, "threshold_shift_V": -1.807, "largest_force_left_eV_per_angstrom": 0.115, "dopants": {"Na": {"effective_coordination_number": 4.45, "oxygen_bond_angstrom": 2.383, "share_of_its_oxygens_on_Si": 0.72, "share_of_its_oxygens_on_Hf": 0.22}, "Zr": {"effective_coordination_number": 4.86, "oxygen_bond_angstrom": 2.057, "share_of_its_oxygens_on_Si": 0.19, "share_of_its_oxygens_on_Hf": 0.69}}, "Si_O_Si_bridges": 46, "oxygens_on_one_Si": 5, "O_O_bonds": 0}, "structure_from_the_learned_potentials": {"cell_angstrom": [10.5, 10.5, 28.0], "elements": "O O O O Si O Si O O O O O Si O O Si Si Si O Si Si O O O Si O Si O O Si O O O Si O O O O O Si Si O O Si O O O O O Si Si O O O O O O Si Si O Si O O O Si Si O O Si O O Si O Hf Hf O O O O O O O O O O O O Hf O O Hf Hf O O O Hf Hf O O Hf O Hf Hf O Hf Hf Hf Hf O O Hf O Hf O O O O O O O O O O Hf O O O O Hf Hf Hf Hf O O O O Hf O Hf O O Hf O O Na Zr O O Na O O O Zr Zr O O O O Zr Na O Na", "tags": "010011110010000101000110111100010010000011101100100010111111000110101101212112222211122112221222111211121121112222121111211121222112122222212111111111111111111111", "positions_angstrom": [[7.958, 3.794, 7.381], [5.98, 8.408, 9.799], [5.118, 6.359, 5.081], [9.864, 5.05, 5.83], [2.862, 9.77, 9.284], [0.993, 2.967, 9.715], [3.691, 3.532, 12.565], [6.738, 10.371, 12.338], [9.252, 0.925, 7.533], [0.346, 1.408, 5.4], [5.126, 4.168, 12.12], [6.62, 9.999, 7.395], [1.799, 3.466, 8.344], [5.679, 4.941, 7.17], [5.818, 0.955, 5.222], [0.271, 7.781, 11.744], [1.825, 1.175, 6.077], [5.788, 7.279, 10.992], [1.164, 7.209, 6.288], [4.845, 2.131, 5.773], [5.746, 4.946, 5.537], [6.288, 3.579, 9.444], [6.764, 2.441, 11.538], [1.703, 10.051, 6.083], [1.877, 1.946, 10.628], [7.762, 4.783, 11.662], [8.242, 6.321, 11.534], [9.652, 6.697, 12.228], [5.318, 7.782, 7.411], [0.31, 5.913, 6.862], [3.46, 8.271, 5.736], [3.195, 2.563, 11.338], [8.858, 8.914, 8.562], [5.643, 9.071, 8.344], [2.854, 9.006, 10.679], [2.117, 8.838, 8.162], [7.311, 4.863, 5.073], [4.976, 3.59, 5.021], [1.847, 2.175, 7.365], [2.095, 8.552, 6.563], [9.461, 7.518, 9.123], [10.41, 9.308, 12.158], [7.655, 0.548, 9.802], [9.296, 1.217, 5.903], [10.45, 5.85, 17.285], [3.286, 3.768, 8.775], [4.357, 10.012, 8.662], [9.771, 6.56, 7.888], [8.354, 6.712, 9.964], [6.4, 3.652, 7.854], [5.002, 7.804, 5.811], [8.697, 2.614, 5.327], [0.243, 7.72, 10.106], [8.28, 0.032, 5.354], [10.196, 0.166, 9.892], [8.972, 1.059, 12.06], [2.659, 4.719, 12.867], [8.932, 0.036, 8.881], [7.456, 0.989, 11.418], [1.753, 7.41, 12.335], [6.719, 10.214, 5.758], [3.318, 1.574, 5.499], [5.481, 2.404, 7.283], [1.05, 1.227, 11.814], [10.274, 0.292, 11.521], [8.514, 4.124, 5.885], [2.437, 0.786, 9.6], [6.064, 8.851, 5.133], [6.371, 4.108, 11.039], [7.04, 7.317, 12.088], [1.253, 4.799, 7.595], [3.107, 8.386, 12.165], [6.229, 2.467, 21.155], [8.582, 9.673, 18.892], [7.693, 2.465, 22.548], [10.161, 4.16, 19.296], [7.716, 4.462, 18.546], [0.976, 5.968, 21.158], [0.976, 9.472, 21.155], [0.978, 2.471, 21.165], [8.951, 9.481, 20.958], [3.74, 7.721, 22.914], [10.082, 2.422, 17.232], [6.772, 9.417, 17.802], [2.414, 7.461, 18.914], [6.546, 4.213, 22.977], [3.703, 9.482, 20.959], [3.649, 2.605, 18.874], [4.684, 2.746, 17.085], [3.738, 4.219, 22.925], [5.116, 7.716, 21.449], [7.698, 5.964, 22.547], [5.015, 5.945, 17.307], [1.301, 7.72, 22.967], [8.954, 2.468, 20.966], [5.11, 0.718, 21.447], [6.027, 7.713, 17.031], [6.013, 8.122, 15.088], [4.639, 0.765, 19.06], [10.36, 0.721, 21.45], [7.455, 0.895, 19.038], [7.133, 9.479, 14.173], [3.43, 9.149, 18.89], [6.551, 7.716, 22.973], [3.728, 6.014, 18.896], [6.076, 0.79, 17.248], [7.698, 9.469, 22.544], [6.201, 4.206, 17.141], [2.118, 2.213, 17.586], [1.72, 0.711, 15.458], [2.448, 5.968, 22.544], [6.225, 9.467, 21.159], [2.447, 2.469, 22.552], [8.986, 4.22, 22.921], [4.482, 7.533, 11.943], [1.294, 0.718, 22.976], [1.976, 4.182, 15.753], [7.259, 2.419, 17.156], [2.433, 4.426, 18.743], [10.003, 0.732, 19.25], [8.985, 0.717, 22.922], [9.666, 7.837, 19.334], [4.929, 4.156, 19.333], [9.075, 5.985, 18.748], [6.543, 0.718, 22.973], [4.168, 8.71, 17.066], [3.736, 0.721, 22.921], [1.297, 4.222, 22.979], [10.363, 7.721, 21.445], [8.668, 2.507, 18.728], [0.64, 0.474, 17.237], [10.362, 4.217, 21.453], [8.0, 7.05, 17.294], [8.953, 5.97, 20.961], [8.99, 7.722, 22.914], [3.705, 5.966, 20.961], [2.447, 9.472, 22.542], [3.703, 2.473, 20.967], [5.11, 4.214, 21.452], [3.199, 9.421, 13.36], [6.227, 5.964, 21.162], [0.885, 4.015, 17.515], [5.043, 7.671, 19.342], [9.521, 9.733, 17.15], [4.171, 5.713, 8.741], [1.943, 5.782, 14.441], [0.21, 6.586, 14.71], [6.475, 4.575, 15.334], [5.405, 6.118, 14.044], [3.19, 7.168, 14.922], [6.89, 0.454, 15.38], [5.766, 5.794, 10.384], [2.999, 9.245, 15.414], [9.925, 7.798, 16.075], [3.935, 2.658, 13.901], [4.28, 0.466, 15.971], [8.816, 8.663, 14.673], [1.186, 8.844, 16.197], [3.144, 2.098, 15.656], [4.54, 1.969, 9.398], [1.946, 10.298, 18.474], [6.696, 2.638, 14.182]]}, "structure_after_r2SCAN": {"cell_angstrom": [10.5, 10.5, 28.0], "elements": "O O O O Si O Si O O O O O Si O O Si Si Si O Si Si O O O Si O Si O O Si O O O Si O O O O O Si Si O O Si O O O O O Si Si O O O O O O Si Si O Si O O O Si Si O O Si O O Si O Hf Hf O O O O O O O O O O O O Hf O O Hf Hf O O O Hf Hf O O Hf O Hf Hf O Hf Hf Hf Hf O O Hf O Hf O O O O O O O O O O Hf O O O O Hf Hf Hf Hf O O O O Hf O Hf O O Hf O O Na Zr O O Na O O O Zr Zr O O O O Zr Na O Na", "tags": "010011110010000101000110111100010010000011101100100010111111000110101101212112222211122112221222111211121121112222121111211121222112122222212111111111111111111111", "positions_angstrom": [[7.958, 3.794, 7.381], [5.987, 8.413, 9.789], [5.118, 6.359, 5.081], [9.864, 5.05, 5.83], [2.862, 9.761, 9.276], [0.989, 2.968, 9.702], [3.671, 3.527, 12.469], [6.644, 10.343, 12.211], [9.252, 0.925, 7.533], [0.346, 1.408, 5.4], [5.109, 4.166, 12.049], [6.62, 9.999, 7.395], [1.799, 3.466, 8.344], [5.679, 4.941, 7.17], [5.818, 0.955, 5.222], [0.275, 7.769, 11.708], [1.825, 1.175, 6.077], [5.796, 7.269, 10.961], [1.164, 7.209, 6.288], [4.845, 2.131, 5.773], [5.746, 4.946, 5.537], [6.29, 3.568, 9.433], [6.766, 2.436, 11.51], [1.703, 10.051, 6.083], [1.856, 1.925, 10.608], [7.775, 4.772, 11.63], [8.239, 6.312, 11.505], [9.66, 6.679, 12.161], [5.318, 7.782, 7.411], [0.31, 5.913, 6.862], [3.46, 8.271, 5.736], [3.206, 2.513, 11.267], [8.858, 8.914, 8.562], [5.643, 9.071, 8.344], [2.866, 8.953, 10.632], [2.117, 8.838, 8.162], [7.311, 4.863, 5.073], [4.976, 3.59, 5.021], [1.847, 2.175, 7.365], [2.095, 8.552, 6.563], [9.457, 7.519, 9.117], [10.447, 9.296, 12.143], [7.644, 0.562, 9.756], [9.296, 1.217, 5.903], [10.28, 5.801, 17.071], [3.293, 3.762, 8.751], [4.357, 10.012, 8.662], [9.771, 6.56, 7.888], [8.341, 6.716, 9.939], [6.4, 3.652, 7.854], [5.002, 7.804, 5.811], [8.697, 2.614, 5.327], [0.25, 7.727, 10.074], [8.28, 0.032, 5.354], [10.188, 0.163, 9.89], [8.925, 0.994, 12.046], [2.604, 4.696, 12.694], [8.93, 0.034, 8.876], [7.423, 0.97, 11.372], [1.758, 7.373, 12.271], [6.719, 10.214, 5.758], [3.318, 1.574, 5.499], [5.481, 2.404, 7.283], [1.013, 1.248, 11.805], [10.259, 0.279, 11.519], [8.514, 4.124, 5.885], [2.393, 0.76, 9.578], [6.064, 8.851, 5.133], [6.383, 4.101, 11.017], [7.041, 7.315, 12.06], [1.253, 4.799, 7.595], [3.112, 8.345, 12.116], [6.065, 2.428, 20.936], [8.442, 9.625, 18.68], [7.529, 2.426, 22.329], [10.008, 4.11, 19.076], [7.559, 4.407, 18.362], [0.812, 5.928, 20.939], [0.812, 9.433, 20.936], [0.814, 2.431, 20.946], [8.787, 9.441, 20.738], [3.576, 7.682, 22.695], [9.902, 2.388, 17.002], [6.621, 9.363, 17.653], [2.255, 7.424, 18.692], [6.382, 4.174, 22.758], [3.539, 9.442, 20.74], [3.474, 2.576, 18.666], [4.485, 2.752, 16.886], [3.574, 4.18, 22.706], [4.952, 7.676, 21.229], [7.534, 5.925, 22.328], [4.84, 5.895, 17.092], [1.137, 7.681, 22.748], [8.79, 2.429, 20.747], [4.946, 0.678, 21.228], [5.868, 7.662, 16.893], [5.873, 8.066, 14.946], [4.48, 0.733, 18.852], [10.196, 0.681, 21.231], [7.314, 0.844, 18.856], [7.002, 9.394, 14.032], [3.256, 9.111, 18.694], [6.387, 7.676, 22.754], [3.554, 5.967, 18.683], [5.913, 0.72, 17.095], [7.534, 9.43, 22.325], [6.042, 4.164, 16.964], [1.925, 2.168, 17.401], [1.558, 0.707, 15.245], [2.284, 5.928, 22.325], [6.061, 9.428, 20.939], [2.283, 2.43, 22.333], [8.822, 4.18, 22.702], [4.482, 7.486, 11.904], [1.13, 0.678, 22.757], [1.839, 4.138, 15.558], [7.061, 2.361, 16.985], [2.265, 4.388, 18.513], [9.86, 0.696, 19.024], [8.821, 0.678, 22.703], [9.53, 7.792, 19.103], [4.758, 4.124, 19.125], [8.916, 5.937, 18.546], [6.379, 0.678, 22.754], [4.037, 8.7, 16.883], [3.572, 0.681, 22.702], [1.133, 4.182, 22.76], [10.199, 7.681, 21.226], [8.504, 2.462, 18.521], [0.468, 0.45, 17.016], [10.198, 4.178, 21.234], [7.824, 6.986, 17.125], [8.789, 5.931, 20.742], [8.826, 7.682, 22.695], [3.541, 5.926, 20.742], [2.283, 9.433, 22.323], [3.539, 2.433, 20.747], [4.946, 4.175, 21.233], [3.201, 9.447, 13.243], [6.063, 5.924, 20.943], [0.709, 3.969, 17.304], [4.888, 7.617, 19.115], [9.364, 9.689, 16.933], [4.159, 5.708, 8.776], [1.856, 5.757, 14.279], [0.133, 6.562, 14.546], [6.388, 4.538, 15.175], [5.313, 6.074, 13.944], [3.077, 7.159, 14.752], [6.744, 0.363, 15.231], [5.795, 5.793, 10.341], [2.872, 9.246, 15.27], [9.808, 7.749, 15.907], [3.918, 2.663, 13.799], [4.107, 0.461, 15.815], [8.686, 8.583, 14.494], [1.042, 8.824, 15.981], [2.972, 2.093, 15.482], [4.538, 1.957, 9.394], [1.8, 10.252, 18.216], [6.466, 2.554, 14.079]]}, "run_times": ["melt and quench of 2 cells with the learned potential PET-MAD, 64 runs (162 atoms): 2,088 to 6,656 s each on 4 vCPUs (AMD EPYC, Intel Xeon).", "r²SCAN relaxation, 127 runs (162 atoms): 109 to 982 s each on 16 vCPUs (AMD EPYC, Intel Xeon).", "HSE06 single point, 4 runs (162 atoms): 477 to 1,001 s each on 16 vCPUs (AMD EPYC, Intel Xeon)."]}